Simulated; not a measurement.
{"formula": "BaLaAu2Sb2", "space_group": "P6_3/mmc", "property": "electric field gradients and quadrupole couplings", "method": {"name": "r²SCAN+rVV10", "program": "dft", "known_error": "These runs use's own PAW data, which differ from the ground state's."}, "notes": ["The gradients are for atoms at rest. Vzz is the tensor's principal value of largest size. A coupling is the size of eQVzz/h, for the isotope's tabulated quadrupole moment Q (Stone, IAEA, INDC(NDS)-0833, 2021).", "Spin–orbit coupling is left out, which can move the gradients at and beside Au and Sb. In our tests it moved some heavy elements' by next to nothing, and Bi's in Bi₂Se₃ by over half."], "caution": "Some of these results are doubtful; see the notes after them.", "structure": {"cell": {"a": 4.686, "c": 18.089}, "sites": [["Ba", "2a", 0, 0, 0], ["La", "2b", 0, 0, 0.25], ["Au", "4f", "1/3", "2/3", 0.1569], ["Sb", "4f", "1/3", "2/3", 0.6256]], "relaxed_in": "r²SCAN+rVV10", "starting_structure": "a calculated one, made by putting other elements into a structure from the Materials Project or the Crystallography Open Database and relaxing it with the learned potential PET-OMat"}, "values": {"sites": {"Ba": {"Vzz_1e21_V_per_m2": 0.23, "asymmetry": 0.0, "isotope": "137Ba", "quadrupole_coupling_size_MHz": 1.29, "highest_NQR_line_MHz": 0.646}, "La": {"Vzz_1e21_V_per_m2": 4.93, "asymmetry": 0.0, "isotope": "139La", "quadrupole_coupling_size_MHz": 24.6, "highest_NQR_line_MHz": 5.27}, "Au": {"Vzz_1e21_V_per_m2": 17.1, "asymmetry": 0.0, "Vzz_axis": "along c", "isotope": "197Au", "quadrupole_coupling_size_MHz": 226, "highest_NQR_line_MHz": 113}, "Sb": {"Vzz_1e21_V_per_m2": -19.1, "asymmetry": 0.0, "isotope": "121Sb", "quadrupole_coupling_size_MHz": 250, "highest_NQR_line_MHz": 75.1}}}, "ground_state": {"method": "r²SCAN+rVV10", "program": "dft", "energy_above_hull_meV_per_atom": 2, "magnetic_order": "none"}, "notes_on_the_results": {"notes": ["By Löwdin's projections in the DFT code, Au's d orbitals hold 9.62 electrons, and dxy + dx²−y² − (dxz + dyz)/2 − dz² is −0.05, with z along the axis of Vzz. These counts move charge from anions to cations, so they compare only between sites with like neighbours, and to about 0.03 electron. A positive imbalance makes Vzz more positive, but uneven p orbitals, which aren't counted, often outweigh it.", "The gradient at Au is less sure than the known error says. Those of linear gold(I) were 11 to 38% too small, and those of square-planar gold(III) up to 1.9 mm/s off, most of all where the measured one is near zero.", "At Ba, La and Sb, a coarser mesh of k-points may change the gradient by up to a quarter, or by 0.04 × 10²¹ V/m² where it is small."]}, "run_times": {"this_property": ["r²SCAN+rVV10 single point with electric field gradients (12 atoms, 784 k-points): 47 s on 4 vCPUs (Intel Xeon).", "r²SCAN+rVV10 single point with electric field gradients on a coarser k-mesh as a check (12 atoms, 363 k-points): 54 s on 4 vCPUs (Intel Xeon).", "r²SCAN+rVV10 single point (12 atoms, 363 k-points): 14 s on 16 vCPUs (AMD EPYC).", "Together these used 10 vCPU-minutes."]}}